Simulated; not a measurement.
{"material": "IrGe on CdSe(0001)", "family": "semiconductors under one contact", "design": {"semiconductor": "CdSe", "face": "(0001)", "contact": "IrGe"}, "name": "IrGe on CdSe(0001)", "semiconductor": "CdSe", "semiconductor_face": "(0001)", "contact": "IrGe", "contact_structure": "MnP type", "contact_space_group": "Pnma", "spin": "none, so any magnetic order is left out", "terminating_element": null, "segregated_element": null, "method": "Periodic cells of alternating semiconductor and contact, each with two interfaces and its own orientation of the contact, which takes the strain. The learned potential PET-MAD chose each cell's endings and arrangement. Our DFT code then relaxed all but the semiconductor's middle in r²SCAN (PAW, 480 eV). A barrier joins r²SCAN's Fermi level to the bulk's HSE06 band edges through the electrostatic potential in that middle, with spin–orbit coupling in the valence edge. It is the named face's, and the interface energy is the mean of that face's and the opposite one's. The interface energy is against the bulk semiconductor and the strained contact, whose strain energy is the learned potential's, at the chemical potentials given, which are in the middle of any range that is left free, and against the pure element for any added atoms. That with no reservoir has each cell at the potentials that favour it least, of those that the two crystals allow. A relaxation has settled once its forces are under 0.12 eV/Å and the next step promises under 0.03 eV, or once they are under 0.35 eV/Å and two steps have gained under 0.03 eV.", "check_against_measurements": {"summary": "The calculated electron barriers were compared with 84 published values, for cleanly laid metals and a few silicides on 16 semiconductors, and their difference between two semiconductors under one contact was 0.42 eV off (root mean square), or 0.38 eV without two partly finished cases. Diamond, SiC, GaN and ZnO were then set aside, as their barriers had been 0.6 to 1.2 eV off in separate checks of changing the contact, and on the other eleven it was 0.30 eV off, against 0.58 eV for predicting none, with barriers that were 0.16 eV too low on average, and nearly 0.4 eV on ZnS, ZnTe and CdTe. The difference between two contacts on one III–V crystal was worse than predicting none, and so was that between two nitrides or other such compounds on Si or Ge. On Ge, counting a later comparison, six of the seven contacts that were calculated under 0.35 eV measure 0.49 to 0.60. The ordered alloys, InAs, GaSb, AlSb, AlP, BP, BAs, BeTe, CdSe, the polar faces of CdS, compound contacts on any of these but Si and Ge, hole barriers, interface energies and the effect of changing the face are unchecked.", "properties": {"electron barrier": {"bar": "missed, with an error in a change of 0.42 eV, against a bar of 0.40 and 1.50 for predicting no change, once two partly finished cases are counted", "least_change_taken_as_resolved": "0.45 eV"}}, "failed": {"a barrier's change between two contacts on one III–V crystal": "an error in a change of 0.22 eV, against a bar of 0.40 and 0.17 for predicting no change", "a barrier's change between two nitrides or other such compounds on Si or Ge": "an error in a change of 0.36 eV, against a bar of 0.40 and 0.26 for predicting no change"}}, "notes": ["on this polar face the barrier is rough, as the potential's slope in the semiconductor's middle is followed in a straight line to the face", "every interface is clean and at 0 K; the search lets the outer 3 to 4 Å of each crystal mix, which for a reactive metal can take up most or all of the contact, as that may be only 11 Å thick", "the search is short and can miss the lowest arrangement, and the barriers have no image lowering or band bending", "the k-mesh is shifted to leave out the zone's centre, so states at a band's very edge aren't sampled; a negative barrier means that the Fermi level lies in the band, and its size is rough", "VASP supplied the band edges' small steps from the k-mesh to the true extrema, and the spin–orbit shift", "the search could add or remove outer atoms, so the element that meets the contact needn't be the one that usually ends this face"], "caution": "Some of these results are doubtful; see the notes after them.", "electron_barrier_eV": -0.18, "hole_barrier_eV": 1.59, "hse06_band_gap_eV": 1.41, "interface_energy_J_per_m2": 1.0, "interface_energy_with_no_reservoir_J_per_m2": 1.49, "values_are": "means over the cells", "cells_without_a_result": 0, "barrier_standard_error_eV": 0.13, "barrier_standard_error_is": "from these cells' scatter", "chemical_potentials_against_the_elements_eV": {"Cd": -0.76, "Se": -0.76, "Ir": -0.33, "Ge": -0.33}, "cells": [{"contact_face": "(001)", "contact_strains_percent": [5.3, -2.4], "area_angstrom2": 81.8, "formula": "Cd35Ge44Ir38Se40", "electron_barrier_eV": -0.44, "hole_barrier_eV": 1.86, "interface_energy_J_per_m2": 1.09, "rough_electron_barrier_at_the_opposite_face_eV": 0.43, "k_mesh": [4, 4, 1], "largest_force_eV_per_angstrom": 0.109, "relaxation_settled": true, "thickest_mixed_layer_angstrom": 0.0, "contact_atoms": 82, "contact_atoms_over_3.6_angstrom_from_the_semiconductors": 64, "structure_from_the_learned_potential": {"lattice_angstrom": [[0.0, 7.528, 0.0], [-10.865, -3.764, 0.0], [4.22, 1.785, 43.459]], "species": ["Ge", "Ge", "Ge", "Ge", "Ge", "Ge", "Ge", "Ge", "Ir", "Ir", "Ir", "Ir", "Ir", "Ir", "Ge", "Ge", "Ge", "Ge", "Cd", "Se", "Se", "Se", "Se", "Se", "Cd", "Cd", "Cd", "Cd", "Se", "Se", "Se", "Se", "Se", "Cd", "Cd", "Cd", "Cd", "Cd", "Se", "Se", "Se", "Se", "Se", "Cd", "Cd", "Cd", "Cd", "Cd", "Se", "Se", "Se", "Se", "Se", "Cd", "Cd", "Cd", "Cd", "Cd", "Se", "Se", "Se", "Se", "Se", "Cd", "Cd", "Cd", "Cd", "Cd", "Se", "Se", "Se", "Se", "Se", "Cd", "Cd", "Cd", "Cd", "Cd", "Se", "Se", "Se", "Se", "Se", "Cd", "Cd", "Cd", "Cd", "Cd", "Se", "Se", "Se", "Se", "Se", "Ge", "Ge", "Ge", "Ge", "Ge", "Ge", "Ge", "Ge", "Ir", "Ir", "Ir", "Ir", "Ir", "Ir", "Ir", "Ir", "Ge", "Ge", "Ge", "Ge", "Ge", "Ge", "Ge", "Ge", "Ir", "Ir", "Ir", "Ir", "Ir", "Ir", "Ir", "Ir", "Ge", "Ge", "Ge", "Ge", "Ge", "Ge", "Ge", "Ge", "Ir", "Ir", "Ir", "Ir", "Ir", "Ir", "Ir", "Ir", "Ge", "Ge", "Ge", "Ge", "Ge", "Ge", "Ge", "Ge", "Ir", "Ir", "Ir", "Ir", "Ir", "Ir", "Ir", "Ir"], "cartesian_positions_angstrom": [[-8.711, 4.029, -18.023], [-3.254, 4.032, -17.987], [-3.358, 0.274, -17.986], [-8.901, 0.286, -17.863], [-0.032, 2.14, -16.772], [-5.47, 2.26, -16.787], [-5.683, -1.694, -16.716], [-0.188, 5.887, -16.606], [-7.236, 3.927, -16.178], [-7.109, 0.492, -16.166], [-1.875, 3.879, -16.089], [-1.589, 0.409, -16.097], [-4.392, 0.145, -15.793], [-9.812, 0.185, -15.502], [-3.188, 2.182, -15.064], [-7.959, -1.524, -15.086], [-2.725, 5.945, -15.099], [-8.394, 2.189, -14.923], [-0.22, 0.366, -13.703], [-10.799, -0.734, -13.25], [-4.255, 2.597, -12.809], [-6.756, -1.15, -12.8], [-8.886, 2.722, -12.6], [-2.284, 6.306, -12.686], [-4.487, 0.074, -11.956], [-6.577, 3.911, -11.901], [-2.056, 3.806, -11.801], [-8.857, 0.107, -11.675], [-4.345, -0.025, -9.308], [-0.017, 0.011, -9.594], [-6.519, 3.731, -9.271], [-2.13, 3.76, -9.199], [-8.727, 0.03, -9.104], [-10.87, -1.435, -8.408], [-6.508, -1.269, -8.417], [-8.849, 2.632, -8.416], [-2.04, 6.348, -8.436], [-4.327, 2.482, -8.419], [-10.865, -1.255, -5.757], [-6.519, -1.255, -5.757], [-8.692, 2.509, -5.757], [-2.173, 6.273, -5.757], [-4.346, 2.509, -5.757], [-8.692, 0.0, -4.877], [-4.346, 0.0, -4.877], [-6.519, 3.764, -4.877], [0.0, 0.0, -4.877], [-2.173, 3.764, -4.877], [-8.692, 0.0, -2.212], [-4.346, 0.0, -2.212], [-6.519, 3.764, -2.212], [0.0, 0.0, -2.212], [-2.173, 3.764, -2.212], [-10.865, -1.255, -1.332], [-6.519, -1.255, -1.332], [-8.692, 2.509, -1.332], [-2.173, 6.273, -1.332], [-4.346, 2.509, -1.332], [-10.865, -1.255, 1.332], [-6.519, -1.255, 1.332], [-8.692, 2.509, 1.332], [-2.173, 6.273, 1.332], [-4.346, 2.509, 1.332], [-8.692, 0.0, 2.212], [-4.346, 0.0, 2.212], [-6.519, 3.764, 2.212], [0.0, 0.0, 2.212], [-2.173, 3.764, 2.212], [-8.692, 0.0, 4.877], [-4.346, 0.0, 4.877], [-6.519, 3.764, 4.877], [0.0, 0.0, 4.877], [-2.173, 3.764, 4.877], [-10.865, -1.255, 5.757], [-6.519, -1.255, 5.757], [-8.692, 2.509, 5.757], [-2.173, 6.273, 5.757], [-4.346, 2.509, 5.757], [-10.909, -1.22, 8.393], [-6.515, -1.221, 8.455], [-8.635, 2.541, 8.469], [-2.174, 6.276, 8.511], [-4.294, 2.537, 8.426], [-6.442, 3.796, 9.218], [0.03, 0.048, 9.173], [-8.703, 0.002, 9.215], [-4.316, 0.056, 9.299], [-2.167, 3.804, 9.46], [-10.077, 0.232, 11.581], [-5.408, 0.292, 11.794], [-10.77, -3.578, 11.894], [-2.351, 2.932, 11.958], [-5.778, 4.045, 11.98], [-4.424, 2.12, 13.125], [-9.852, 2.065, 13.174], [-9.869, -1.642, 13.199], [-4.576, -1.567, 13.226], [-1.728, 3.881, 14.281], [-6.833, 3.96, 14.287], [-1.242, 0.159, 14.559], [-6.951, 0.189, 14.614], [-2.918, 5.918, 14.944], [-8.325, 2.173, 14.97], [-8.336, -1.798, 14.999], [-2.926, 1.853, 15.105], [-0.206, 5.614, 15.308], [-0.206, 2.231, 15.357], [-5.62, 2.122, 15.406], [-5.645, -1.717, 15.461], [-3.981, 3.937, 16.238], [-9.567, 3.926, 16.267], [-9.403, 0.188, 16.278], [-4.118, 0.123, 16.346], [-1.822, 2.049, 17.393], [-7.266, 2.079, 17.347], [-1.882, 5.821, 17.313], [-7.344, -1.732, 17.394], [-0.265, 3.961, 18.069], [-5.684, 3.966, 18.082], [-0.27, 0.159, 18.128], [-5.723, 0.16, 18.139], [-2.982, 3.93, 18.555], [-8.422, 3.898, 18.593], [-2.977, 0.162, 18.608], [-8.416, 0.197, 18.598], [-4.643, 2.062, 19.372], [-10.064, 2.042, 19.409], [-4.614, 5.812, 19.387], [-10.047, -1.693, 19.361], [-1.306, 3.939, 20.416], [-6.731, 3.933, 20.432], [-1.322, 0.166, 20.493], [-6.762, 0.18, 20.483], [-2.958, 2.075, 21.183], [-8.389, 2.082, 21.24], [-2.955, 5.802, 21.224], [-8.39, -1.73, 21.21], [-5.676, 2.063, 21.735], [-0.244, 5.791, 21.718], [-5.663, -1.713, 21.699], [-0.23, 2.07, 21.7], [-4.028, 3.924, 22.51], [-9.48, 3.939, 22.511], [-4.031, 0.19, 22.45], [-9.421, 0.172, 22.487], [-1.877, 2.061, 23.512], [-7.351, 2.066, 23.581], [-1.953, 5.818, 23.558], [-7.324, -1.713, 23.52], [-0.243, 3.998, 24.362], [-5.683, 3.97, 24.404], [-0.246, 0.11, 24.403], [-5.67, 0.149, 24.368], [-2.944, 3.883, 24.794], [-8.356, 3.985, 24.856], [-2.952, 0.234, 24.777], [-8.366, 0.132, 24.814]]}, "structure_relaxed_in_r2scan": {"lattice_angstrom": [[0.0, 7.528, 0.0], [-10.865, -3.764, 0.0], [4.093, 1.79, 43.402]], "species": ["Ge", "Ge", "Ge", "Ge", "Ge", "Ge", "Ge", "Ge", "Ir", "Ir", "Ir", "Ir", "Ir", "Ir", "Ge", "Ge", "Ge", "Ge", "Cd", "Se", "Se", "Se", "Se", "Se", "Cd", "Cd", "Cd", "Cd", "Se", "Se", "Se", "Se", "Se", "Cd", "Cd", "Cd", "Cd", "Cd", "Se", "Se", "Se", "Se", "Se", "Cd", "Cd", "Cd", "Cd", "Cd", "Se", "Se", "Se", "Se", "Se", "Cd", "Cd", "Cd", "Cd", "Cd", "Se", "Se", "Se", "Se", "Se", "Cd", "Cd", "Cd", "Cd", "Cd", "Se", "Se", "Se", "Se", "Se", "Cd", "Cd", "Cd", "Cd", "Cd", "Se", "Se", "Se", "Se", "Se", "Cd", "Cd", "Cd", "Cd", "Cd", "Se", "Se", "Se", "Se", "Se", "Ge", "Ge", "Ge", "Ge", "Ge", "Ge", "Ge", "Ge", "Ir", "Ir", "Ir", "Ir", "Ir", "Ir", "Ir", "Ir", "Ge", "Ge", "Ge", "Ge", "Ge", "Ge", "Ge", "Ge", "Ir", "Ir", "Ir", "Ir", "Ir", "Ir", "Ir", "Ir", "Ge", "Ge", "Ge", "Ge", "Ge", "Ge", "Ge", "Ge", "Ir", "Ir", "Ir", "Ir", "Ir", "Ir", "Ir", "Ir", "Ge", "Ge", "Ge", "Ge", "Ge", "Ge", "Ge", "Ge", "Ir", "Ir", "Ir", "Ir", "Ir", "Ir", "Ir", "Ir"], "cartesian_positions_angstrom": [[-8.664, 4.012, -17.942], [-3.018, 4.03, -17.835], [-3.299, 0.273, -17.974], [-8.714, 0.258, -17.854], [0.077, 2.042, -16.772], [-5.355, 2.284, -16.747], [-5.568, -1.778, -16.662], [-0.132, 5.918, -16.597], [-7.151, 3.89, -16.126], [-7.018, 0.562, -16.092], [-1.72, 3.814, -15.821], [-1.529, 0.39, -16.087], [-4.338, 0.095, -15.792], [-9.746, 0.167, -15.582], [-3.225, 2.147, -15.064], [-7.878, -1.51, -15.133], [-2.652, 5.944, -15.067], [-8.468, 2.228, -14.993], [-0.254, 0.383, -13.696], [-10.994, -0.663, -13.376], [-4.323, 2.586, -12.789], [-6.841, -1.162, -12.776], [-8.923, 2.75, -12.638], [-2.333, 6.305, -12.63], [-4.554, 0.062, -11.987], [-6.604, 3.886, -11.913], [-2.176, 3.809, -11.748], [-8.974, 0.152, -11.799], [-4.384, -0.028, -9.316], [-0.038, 0.007, -9.561], [-6.554, 3.736, -9.273], [-2.162, 3.756, -9.154], [-8.769, 0.023, -9.199], [-10.88, -1.428, -8.411], [-6.554, -1.26, -8.433], [-8.863, 2.601, -8.429], [-2.085, 6.356, -8.445], [-4.373, 2.473, -8.426], [-10.865, -1.255, -5.757], [-6.519, -1.255, -5.757], [-8.692, 2.509, -5.757], [-2.173, 6.273, -5.757], [-4.346, 2.509, -5.757], [-8.692, 0.0, -4.877], [-4.346, 0.0, -4.877], [-6.519, 3.764, -4.877], [0.0, 0.0, -4.877], [-2.173, 3.764, -4.877], [-8.692, 0.0, -2.212], [-4.346, 0.0, -2.212], [-6.519, 3.764, -2.212], [0.0, 0.0, -2.212], [-2.173, 3.764, -2.212], [-10.865, -1.255, -1.332], [-6.519, -1.255, -1.332], [-8.692, 2.509, -1.332], [-2.173, 6.273, -1.332], [-4.346, 2.509, -1.332], [-10.865, -1.255, 1.332], [-6.519, -1.255, 1.332], [-8.692, 2.509, 1.332], [-2.173, 6.273, 1.332], [-4.346, 2.509, 1.332], [-8.692, 0.0, 2.212], [-4.346, 0.0, 2.212], [-6.519, 3.764, 2.212], [0.0, 0.0, 2.212], [-2.173, 3.764, 2.212], [-8.692, 0.0, 4.877], [-4.346, 0.0, 4.877], [-6.519, 3.764, 4.877], [0.0, 0.0, 4.877], [-2.173, 3.764, 4.877], [-10.865, -1.255, 5.757], [-6.519, -1.255, 5.757], [-8.692, 2.509, 5.757], [-2.173, 6.273, 5.757], [-4.346, 2.509, 5.757], [-10.922, -1.236, 8.382], [-6.531, -1.23, 8.432], [-8.642, 2.534, 8.444], [-2.196, 6.271, 8.505], [-4.309, 2.536, 8.407], [-6.462, 3.784, 9.274], [0.024, 0.026, 9.199], [-8.702, -0.002, 9.238], [-4.346, 0.058, 9.329], [-2.184, 3.791, 9.474], [-10.16, 0.221, 11.533], [-5.426, 0.328, 11.803], [-10.804, -3.598, 11.918], [-2.402, 2.952, 12.013], [-5.913, 4.063, 11.944], [-4.459, 2.157, 13.153], [-9.853, 2.002, 13.167], [-9.85, -1.626, 13.2], [-4.512, -1.631, 13.195], [-1.743, 3.884, 14.328], [-7.021, 3.952, 14.236], [-1.191, 0.157, 14.559], [-6.74, 0.163, 14.575], [-2.896, 5.969, 15.003], [-8.303, 2.026, 14.951], [-8.337, -1.696, 15.024], [-2.908, 1.813, 15.141], [-0.179, 5.59, 15.296], [-0.192, 2.243, 15.357], [-5.593, 2.232, 15.37], [-5.614, -1.863, 15.407], [-3.915, 3.936, 16.268], [-9.456, 3.899, 16.262], [-9.384, 0.19, 16.319], [-4.238, 0.122, 16.298], [-1.722, 2.062, 17.404], [-7.246, 2.068, 17.332], [-1.859, 5.818, 17.342], [-7.323, -1.733, 17.39], [-0.217, 3.963, 18.1], [-5.649, 3.969, 18.104], [-0.209, 0.147, 18.112], [-5.672, 0.128, 18.213], [-2.944, 3.897, 18.565], [-8.365, 3.883, 18.599], [-2.93, 0.226, 18.545], [-8.362, 0.218, 18.625], [-4.651, 2.071, 19.392], [-10.047, 2.051, 19.402], [-4.527, 5.797, 19.357], [-10.037, -1.713, 19.344], [-1.276, 3.936, 20.423], [-6.7, 3.938, 20.439], [-1.346, 0.177, 20.462], [-6.807, 0.193, 20.522], [-2.972, 2.11, 21.215], [-8.4, 2.096, 21.242], [-2.954, 5.776, 21.241], [-8.408, -1.749, 21.22], [-5.688, 2.046, 21.749], [-0.258, 5.825, 21.704], [-5.657, -1.679, 21.651], [-0.25, 2.044, 21.689], [-4.07, 3.931, 22.513], [-9.516, 3.932, 22.489], [-4.006, 0.2, 22.42], [-9.456, 0.18, 22.452], [-1.818, 2.052, 23.55], [-7.367, 2.073, 23.587], [-1.925, 5.813, 23.554], [-7.264, -1.702, 23.481], [-0.233, 4.054, 24.373], [-5.702, 3.926, 24.415], [-0.246, 0.041, 24.431], [-5.667, 0.164, 24.33], [-2.943, 3.895, 24.777], [-8.38, 4.063, 24.797], [-2.951, 0.221, 24.769], [-8.376, 0.106, 24.773]]}}, {"contact_face": "(100)", "contact_strains_percent": [5.3, 3.8], "area_angstrom2": 49.1, "formula": "Cd22Ge24Ir20Se24", "electron_barrier_eV": -0.03, "hole_barrier_eV": 1.45, "interface_energy_J_per_m2": 0.84, "rough_electron_barrier_at_the_opposite_face_eV": 0.23, "depth_of_the_deepest_atom_whose_bonding_differs_from_the_bulks_angstrom": 4.1, "k_mesh": [4, 4, 1], "largest_force_eV_per_angstrom": 0.104, "relaxation_settled": true, "thickest_mixed_layer_angstrom": 0.0, "contact_atoms": 44, "contact_atoms_over_3.6_angstrom_from_the_semiconductors": 35, "structure_from_the_learned_potential": {"lattice_angstrom": [[0.0, 7.528, 0.0], [-6.519, -3.764, 0.0], [2.441, 4.83, 42.633]], "species": ["Ge", "Ge", "Ge", "Ge", "Ir", "Ir", "Ir", "Ir", "Ge", "Ge", "Ge", "Ge", "Se", "Se", "Se", "Cd", "Cd", "Cd", "Se", "Se", "Se", "Cd", "Cd", "Cd", "Se", "Se", "Se", "Cd", "Cd", "Cd", "Se", "Se", "Se", "Cd", "Cd", "Cd", "Se", "Se", "Se", "Cd", "Cd", "Cd", "Se", "Se", "Se", "Cd", "Cd", "Cd", "Se", "Se", "Se", "Cd", "Cd", "Cd", "Se", "Se", "Cd", "Se", "Ge", "Ge", "Ge", "Ge", "Ir", "Ir", "Ir", "Ir", "Ge", "Ge", "Ge", "Ge", "Ir", "Ir", "Ir", "Ir", "Ge", "Ge", "Ge", "Ge", "Ir", "Ir", "Ir", "Ir", "Ge", "Ge", "Ge", "Ge", "Ir", "Ir", "Ir", "Ir"], "cartesian_positions_angstrom": [[-6.352, 0.5, -18.322], [-6.352, -3.279, -18.31], [-2.986, 2.382, -17.96], [-3.023, -1.391, -17.72], [-5.381, -1.409, -16.606], [-5.69, 2.366, -16.562], [-1.773, 4.121, -16.555], [-1.769, 0.654, -16.543], [-4.163, 0.586, -15.918], [-4.158, 4.136, -15.868], [-1.23, 6.142, -15.255], [-0.752, 2.4, -15.085], [-4.3, 2.599, -13.018], [-2.086, 6.243, -12.862], [-0.119, 2.517, -12.707], [-4.319, 0.128, -12.128], [-6.411, 3.694, -11.905], [-2.313, 3.772, -11.792], [-4.34, 0.005, -9.425], [-6.509, 3.772, -9.269], [-2.176, 3.787, -9.181], [-6.477, -1.235, -8.409], [-2.193, 6.326, -8.401], [-4.354, 2.474, -8.403], [-6.519, -1.255, -5.757], [-2.173, 6.273, -5.757], [-4.346, 2.509, -5.757], [-4.346, 0.0, -4.877], [0.0, 0.0, -4.877], [-2.173, 3.764, -4.877], [-4.346, 0.0, -2.212], [0.0, 0.0, -2.212], [-2.173, 3.764, -2.212], [-6.519, -1.255, -1.332], [-2.173, 6.273, -1.332], [-4.346, 2.509, -1.332], [-6.519, -1.255, 1.332], [-2.173, 6.273, 1.332], [-4.346, 2.509, 1.332], [-4.346, 0.0, 2.212], [0.0, 0.0, 2.212], [-2.173, 3.764, 2.212], [-4.346, 0.0, 4.877], [0.0, 0.0, 4.877], [-2.173, 3.764, 4.877], [-6.519, -1.255, 5.757], [-2.173, 6.273, 5.757], [-4.346, 2.509, 5.757], [-6.499, -1.109, 8.488], [-2.099, 6.132, 8.41], [-4.411, 2.34, 8.392], [-2.343, 3.607, 9.474], [-6.505, 3.849, 8.761], [-4.102, -0.076, 9.61], [-4.178, -2.322, 11.219], [-2.54, 1.561, 11.44], [-0.08, 1.444, 12.285], [0.112, 5.317, 12.616], [-3.801, -2.205, 13.584], [-3.467, 1.569, 13.783], [-0.669, -0.465, 14.408], [-0.669, 3.557, 14.381], [0.638, 1.549, 14.962], [0.92, 5.311, 15.061], [-3.016, 3.575, 15.092], [-3.018, -0.451, 15.09], [-1.752, 1.558, 16.293], [-1.774, 5.32, 16.486], [1.592, 7.204, 16.805], [1.588, 3.431, 16.798], [0.272, 5.317, 17.806], [0.275, 1.558, 17.779], [-2.564, -0.256, 17.883], [-2.555, 3.367, 17.881], [-3.921, 1.558, 19.006], [-3.878, -2.21, 18.944], [-0.631, 3.427, 19.501], [-0.622, -0.319, 19.479], [0.651, 5.328, 20.555], [0.68, 1.543, 20.534], [-2.979, -0.337, 20.586], [-3.032, 3.454, 20.58], [-1.697, 1.576, 21.641], [-1.697, 5.302, 21.667], [1.608, 3.436, 22.132], [1.55, 7.206, 22.204], [0.258, 5.232, 23.285], [0.249, 1.65, 23.269], [-2.555, -0.317, 23.309], [-2.579, 3.44, 23.298]]}, "structure_relaxed_in_r2scan": {"lattice_angstrom": [[0.0, 7.528, 0.0], [-6.519, -3.764, 0.0], [2.57, 4.854, 42.594]], "species": ["Ge", "Ge", "Ge", "Ge", "Ir", "Ir", "Ir", "Ir", "Ge", "Ge", "Ge", "Ge", "Se", "Se", "Se", "Cd", "Cd", "Cd", "Se", "Se", "Se", "Cd", "Cd", "Cd", "Se", "Se", "Se", "Cd", "Cd", "Cd", "Se", "Se", "Se", "Cd", "Cd", "Cd", "Se", "Se", "Se", "Cd", "Cd", "Cd", "Se", "Se", "Se", "Cd", "Cd", "Cd", "Se", "Se", "Se", "Cd", "Cd", "Cd", "Se", "Se", "Cd", "Se", "Ge", "Ge", "Ge", "Ge", "Ir", "Ir", "Ir", "Ir", "Ge", "Ge", "Ge", "Ge", "Ir", "Ir", "Ir", "Ir", "Ge", "Ge", "Ge", "Ge", "Ir", "Ir", "Ir", "Ir", "Ge", "Ge", "Ge", "Ge", "Ir", "Ir", "Ir", "Ir"], "cartesian_positions_angstrom": [[-6.431, 0.438, -18.274], [-6.424, -3.297, -18.297], [-3.186, 2.376, -17.842], [-3.072, -1.399, -17.8], [-5.394, -1.424, -16.635], [-5.589, 2.375, -16.583], [-1.846, 4.164, -16.575], [-1.819, 0.586, -16.579], [-4.19, 0.516, -15.872], [-4.193, 4.174, -15.782], [-1.158, 6.131, -15.28], [-0.824, 2.384, -15.184], [-4.237, 2.632, -12.908], [-2.025, 6.249, -12.866], [-0.086, 2.516, -12.783], [-4.287, 0.113, -12.176], [-6.386, 3.729, -11.907], [-2.208, 3.789, -11.775], [-4.322, 0.001, -9.443], [-6.493, 3.778, -9.255], [-2.145, 3.789, -9.154], [-6.444, -1.231, -8.421], [-2.185, 6.335, -8.417], [-4.337, 2.467, -8.432], [-6.519, -1.255, -5.757], [-2.173, 6.273, -5.757], [-4.346, 2.509, -5.757], [-4.346, 0.0, -4.877], [0.0, 0.0, -4.877], [-2.173, 3.764, -4.877], [-4.346, 0.0, -2.212], [0.0, 0.0, -2.212], [-2.173, 3.764, -2.212], [-6.519, -1.255, -1.332], [-2.173, 6.273, -1.332], [-4.346, 2.509, -1.332], [-6.519, -1.255, 1.332], [-2.173, 6.273, 1.332], [-4.346, 2.509, 1.332], [-4.346, 0.0, 2.212], [0.0, 0.0, 2.212], [-2.173, 3.764, 2.212], [-4.346, 0.0, 4.877], [0.0, 0.0, 4.877], [-2.173, 3.764, 4.877], [-6.519, -1.255, 5.757], [-2.173, 6.273, 5.757], [-4.346, 2.509, 5.757], [-6.549, -1.098, 8.478], [-2.122, 6.159, 8.407], [-4.418, 2.37, 8.394], [-2.384, 3.668, 9.543], [-6.514, 3.86, 8.779], [-4.176, -0.092, 9.576], [-4.148, -2.29, 11.275], [-2.524, 1.535, 11.392], [-0.063, 1.424, 12.295], [0.071, 5.251, 12.57], [-3.774, -2.192, 13.704], [-3.458, 1.569, 13.698], [-0.66, -0.458, 14.438], [-0.668, 3.526, 14.374], [0.637, 1.532, 14.976], [0.934, 5.29, 14.998], [-3.012, 3.483, 15.1], [-3.005, -0.354, 15.102], [-1.748, 1.56, 16.353], [-1.798, 5.306, 16.426], [1.587, 7.206, 16.787], [1.589, 3.457, 16.778], [0.267, 5.348, 17.746], [0.279, 1.588, 17.769], [-2.552, -0.313, 17.894], [-2.568, 3.414, 17.899], [-3.914, 1.549, 18.954], [-3.892, -2.205, 18.943], [-0.586, 3.424, 19.42], [-0.594, -0.333, 19.435], [0.648, 5.301, 20.503], [0.663, 1.538, 20.51], [-2.975, -0.283, 20.576], [-2.973, 3.475, 20.563], [-1.685, 1.586, 21.645], [-1.698, 5.344, 21.657], [1.585, 3.455, 22.121], [1.616, 7.231, 22.152], [0.304, 5.338, 23.206], [0.298, 1.576, 23.214], [-2.6, -0.366, 23.268], [-2.53, 3.414, 23.258]]}}, {"contact_face": "(101)", "contact_strains_percent": [5.3, 3.5], "area_angstrom2": 65.4, "formula": "Cd29Ge32Ir28Se32", "electron_barrier_eV": -0.06, "hole_barrier_eV": 1.47, "interface_energy_J_per_m2": 1.07, "rough_electron_barrier_at_the_opposite_face_eV": -0.28, "k_mesh": [4, 4, 1], "largest_force_eV_per_angstrom": 0.085, "relaxation_settled": true, "thickest_mixed_layer_angstrom": 0.0, "contact_atoms": 60, "contact_atoms_over_3.6_angstrom_from_the_semiconductors": 46, "structure_from_the_learned_potential": {"lattice_angstrom": [[0.0, 7.528, 0.0], [-8.692, 0.0, 0.0], [1.819, -2.597, 42.878]], "species": ["Ge", "Ge", "Ir", "Ir", "Ir", "Ir", "Ge", "Ge", "Ge", "Ge", "Ir", "Ge", "Ge", "Se", "Se", "Se", "Se", "Cd", "Cd", "Cd", "Cd", "Se", "Se", "Se", "Se", "Cd", "Cd", "Cd", "Cd", "Se", "Se", "Se", "Se", "Cd", "Cd", "Cd", "Cd", "Se", "Se", "Se", "Se", "Cd", "Cd", "Cd", "Cd", "Se", "Se", "Se", "Se", "Cd", "Cd", "Cd", "Cd", "Se", "Se", "Se", "Se", "Cd", "Cd", "Cd", "Cd", "Se", "Se", "Se", "Se", "Cd", "Cd", "Cd", "Cd", "Se", "Se", "Se", "Se", "Cd", "Ge", "Ge", "Ir", "Ir", "Ir", "Ge", "Ge", "Ge", "Ge", "Ir", "Ir", "Ir", "Ge", "Ge", "Ir", "Ge", "Ge", "Ir", "Ir", "Ir", "Ir", "Ge", "Ge", "Ge", "Ge", "Ir", "Ir", "Ir", "Ir", "Ge", "Ge", "Ge", "Ge", "Ir", "Ir", "Ir", "Ir", "Ge", "Ge", "Ge", "Ge", "Ir", "Ir", "Ir", "Ir", "Ge", "Ge"], "cartesian_positions_angstrom": [[-8.196, 0.703, -17.441], [-8.146, 4.44, -17.273], [-1.981, 0.49, -17.12], [-6.546, 2.579, -17.184], [-1.922, 4.616, -17.086], [-6.328, 6.302, -17.107], [-4.577, 0.509, -16.528], [-4.721, 4.464, -16.492], [-2.434, 2.558, -15.962], [-1.286, 6.338, -15.482], [-4.753, 2.483, -15.084], [-7.497, 6.742, -15.008], [-7.043, 1.674, -14.912], [-2.183, 6.34, -13.038], [-8.632, 2.491, -12.969], [-6.644, 6.223, -12.723], [-4.251, 2.556, -12.695], [-4.388, 7.506, -12.038], [-2.039, 3.896, -12.015], [-6.531, 3.674, -11.854], [-0.129, 0.072, -11.845], [-4.343, 7.515, -9.362], [-2.155, 3.78, -9.356], [-0.028, 0.016, -9.237], [-6.508, 3.768, -9.23], [-6.509, 6.3, -8.402], [-8.703, 2.538, -8.391], [-2.203, 6.261, -8.392], [-4.313, 2.488, -8.416], [-6.519, 6.273, -5.757], [-8.692, 2.509, -5.757], [-2.173, 6.273, -5.757], [-4.346, 2.509, -5.757], [-4.346, 0.0, -4.877], [-6.519, 3.764, -4.877], [0.0, 0.0, -4.877], [-2.173, 3.764, -4.877], [-4.346, 0.0, -2.212], [-6.519, 3.764, -2.212], [0.0, 0.0, -2.212], [-2.173, 3.764, -2.212], [-6.519, 6.273, -1.332], [-8.692, 2.509, -1.332], [-2.173, 6.273, -1.332], [-4.346, 2.509, -1.332], [-6.519, 6.273, 1.332], [-8.692, 2.509, 1.332], [-2.173, 6.273, 1.332], [-4.346, 2.509, 1.332], [-4.346, 0.0, 2.212], [-6.519, 3.764, 2.212], [0.0, 0.0, 2.212], [-2.173, 3.764, 2.212], [-4.346, 0.0, 4.877], [-6.519, 3.764, 4.877], [0.0, 0.0, 4.877], [-2.173, 3.764, 4.877], [-6.519, 6.273, 5.757], [-8.692, 2.509, 5.757], [-2.173, 6.273, 5.757], [-4.346, 2.509, 5.757], [-6.461, 6.39, 8.451], [-8.819, 2.516, 8.488], [-2.089, 6.243, 8.449], [-4.455, 2.438, 8.373], [-6.624, 3.871, 9.072], [-2.362, 3.748, 9.238], [0.03, 7.547, 9.406], [-4.215, -0.008, 9.374], [-6.102, 3.191, 11.568], [-3.549, 3.672, 11.852], [-3.536, 7.477, 12.002], [-8.526, 7.449, 12.085], [-6.075, 0.059, 12.808], [-0.467, 2.081, 13.425], [-0.459, 5.267, 13.42], [-2.995, 5.382, 13.525], [-2.963, 1.996, 13.565], [-7.251, 3.68, 13.619], [-5.39, 5.32, 14.356], [-5.322, 2.082, 14.538], [-3.127, 7.46, 15.06], [-2.865, 3.714, 15.327], [-5.728, 7.424, 15.688], [-1.306, 5.795, 15.759], [-1.287, 1.617, 15.778], [-8.146, 7.469, 15.911], [-8.455, 3.712, 15.851], [-5.916, 3.78, 16.154], [-5.181, 5.642, 17.652], [-5.204, 1.814, 17.605], [-7.826, 5.553, 17.599], [-7.813, 1.88, 17.6], [-3.494, 3.712, 17.639], [-3.533, 7.498, 17.532], [-1.663, 5.615, 18.253], [-1.668, 1.827, 18.26], [-8.087, 3.721, 19.255], [-8.095, 7.482, 19.164], [-6.27, 5.616, 19.906], [-6.257, 1.829, 19.89], [-1.959, 3.725, 19.898], [-2.011, 7.485, 19.868], [-4.563, 3.727, 19.955], [-4.551, 7.484, 19.889], [-1.43, 5.603, 21.599], [-1.435, 1.834, 21.618], [-4.01, 5.624, 21.662], [-3.991, 1.826, 21.638], [-8.396, 3.716, 21.68], [-8.447, 7.48, 21.592], [-6.605, 5.628, 22.345], [-6.567, 1.823, 22.31], [-4.33, 3.712, 23.24], [-4.292, 7.491, 23.267], [-2.447, 5.566, 23.939], [-2.478, 1.816, 23.992], [-6.839, 3.691, 23.957], [-7.016, 7.534, 23.941], [-0.797, 3.679, 23.928], [-0.841, 7.475, 23.893]]}, "structure_relaxed_in_r2scan": {"lattice_angstrom": [[0.0, 7.528, 0.0], [-8.692, 0.0, 0.0], [1.839, -2.613, 42.846]], "species": ["Ge", "Ge", "Ir", "Ir", "Ir", "Ir", "Ge", "Ge", "Ge", "Ge", "Ir", "Ge", "Ge", "Se", "Se", "Se", "Se", "Cd", "Cd", "Cd", "Cd", "Se", "Se", "Se", "Se", "Cd", "Cd", "Cd", "Cd", "Se", "Se", "Se", "Se", "Cd", "Cd", "Cd", "Cd", "Se", "Se", "Se", "Se", "Cd", "Cd", "Cd", "Cd", "Se", "Se", "Se", "Se", "Cd", "Cd", "Cd", "Cd", "Se", "Se", "Se", "Se", "Cd", "Cd", "Cd", "Cd", "Se", "Se", "Se", "Se", "Cd", "Cd", "Cd", "Cd", "Se", "Se", "Se", "Se", "Cd", "Ge", "Ge", "Ir", "Ir", "Ir", "Ge", "Ge", "Ge", "Ge", "Ir", "Ir", "Ir", "Ge", "Ge", "Ir", "Ge", "Ge", "Ir", "Ir", "Ir", "Ir", "Ge", "Ge", "Ge", "Ge", "Ir", "Ir", "Ir", "Ir", "Ge", "Ge", "Ge", "Ge", "Ir", "Ir", "Ir", "Ir", "Ge", "Ge", "Ge", "Ge", "Ir", "Ir", "Ir", "Ir", "Ge", "Ge"], "cartesian_positions_angstrom": [[-8.194, 0.737, -17.419], [-8.128, 4.443, -17.307], [-1.988, 0.48, -17.08], [-6.512, 2.602, -17.208], [-1.865, 4.635, -17.109], [-6.33, 6.303, -17.086], [-4.528, 0.505, -16.516], [-4.764, 4.444, -16.538], [-2.437, 2.588, -16.005], [-1.316, 6.328, -15.467], [-4.73, 2.516, -15.072], [-7.512, 6.702, -15.011], [-7.014, 1.635, -14.974], [-2.18, 6.316, -13.006], [-8.673, 2.489, -13.006], [-6.653, 6.213, -12.7], [-4.282, 2.535, -12.655], [-4.391, 7.485, -12.062], [-2.062, 3.856, -12.014], [-6.58, 3.654, -11.888], [-0.121, 0.088, -11.863], [-4.352, 7.51, -9.358], [-2.161, 3.777, -9.338], [-0.033, 0.015, -9.235], [-6.514, 3.762, -9.243], [-6.517, 6.293, -8.42], [-8.706, 2.539, -8.402], [-2.212, 6.264, -8.406], [-4.32, 2.485, -8.434], [-6.519, 6.273, -5.757], [-8.692, 2.509, -5.757], [-2.173, 6.273, -5.757], [-4.346, 2.509, -5.757], [-4.346, 0.0, -4.877], [-6.519, 3.764, -4.877], [0.0, 0.0, -4.877], [-2.173, 3.764, -4.877], [-4.346, 0.0, -2.212], [-6.519, 3.764, -2.212], [0.0, 0.0, -2.212], [-2.173, 3.764, -2.212], [-6.519, 6.273, -1.332], [-8.692, 2.509, -1.332], [-2.173, 6.273, -1.332], [-4.346, 2.509, -1.332], [-6.519, 6.273, 1.332], [-8.692, 2.509, 1.332], [-2.173, 6.273, 1.332], [-4.346, 2.509, 1.332], [-4.346, 0.0, 2.212], [-6.519, 3.764, 2.212], [0.0, 0.0, 2.212], [-2.173, 3.764, 2.212], [-4.346, 0.0, 4.877], [-6.519, 3.764, 4.877], [0.0, 0.0, 4.877], [-2.173, 3.764, 4.877], [-6.519, 6.273, 5.757], [-8.692, 2.509, 5.757], [-2.173, 6.273, 5.757], [-4.346, 2.509, 5.757], [-6.453, 6.361, 8.446], [-8.838, 2.521, 8.454], [-2.092, 6.232, 8.427], [-4.445, 2.462, 8.357], [-6.638, 3.838, 9.14], [-2.351, 3.748, 9.34], [0.031, 7.55, 9.366], [-4.208, 0.013, 9.364], [-6.155, 3.116, 11.614], [-3.441, 3.684, 11.89], [-3.464, 7.478, 11.992], [-8.509, 7.44, 12.051], [-6.02, 0.128, 12.702], [-0.477, 2.058, 13.474], [-0.462, 5.298, 13.45], [-3.007, 5.424, 13.559], [-2.979, 1.951, 13.587], [-7.298, 3.688, 13.649], [-5.415, 5.385, 14.366], [-5.327, 2.069, 14.586], [-3.164, 7.456, 15.095], [-2.886, 3.717, 15.346], [-5.758, 7.446, 15.682], [-1.321, 5.81, 15.756], [-1.328, 1.618, 15.792], [-8.175, 7.478, 15.916], [-8.459, 3.724, 15.884], [-5.946, 3.826, 16.128], [-5.153, 5.646, 17.636], [-5.221, 1.83, 17.605], [-7.821, 5.549, 17.631], [-7.816, 1.896, 17.605], [-3.521, 3.694, 17.658], [-3.55, 7.524, 17.548], [-1.658, 5.612, 18.244], [-1.668, 1.855, 18.263], [-8.166, 3.717, 19.233], [-8.155, 7.496, 19.139], [-6.272, 5.604, 19.879], [-6.281, 1.848, 19.884], [-1.999, 3.739, 19.89], [-2.023, 7.494, 19.841], [-4.58, 3.733, 19.965], [-4.568, 7.494, 19.901], [-1.39, 5.615, 21.589], [-1.41, 1.841, 21.586], [-3.964, 5.624, 21.66], [-3.964, 1.848, 21.635], [-8.376, 3.714, 21.646], [-8.419, 7.501, 21.558], [-6.528, 5.628, 22.306], [-6.509, 1.844, 22.312], [-4.323, 3.72, 23.227], [-4.294, 7.508, 23.21], [-2.428, 5.556, 23.934], [-2.417, 1.813, 23.945], [-6.84, 3.725, 23.913], [-6.992, 7.51, 23.888], [-0.785, 3.687, 23.891], [-0.818, 7.453, 23.861]]}}], "notes_on_the_results": {"notes": ["in cells 1, 2 and 3 the two interfaces together are rich in the semiconductor's anions, as the search could choose among a face's endings and add atoms; a real contact with fewer to draw on could have another barrier", "at electron barriers under 0.16 eV the Fermi level is inside r²SCAN's own conduction band, whose electrons may hold the barrier up", "the search could add or remove atoms at the chemical potentials given, as if from a reservoir, and the interface energy includes what that gained; had the two crystals been their only source, with pure elements left over, the same cells would give 1.49 J/m², or less if those elements reacted in turn", "the calculated gap is 0.2 to 0.4 eV narrower than the measured one"]}, "run_times": ["structure search with the learned potential PET-MAD, 3 runs (90 to 157 atoms): 678 to 809 s each on 16 vCPUs (AMD EPYC).", "r²SCAN relaxation in our DFT code, 3 runs (90 to 157 atoms): 432 to 532 s each on 16 vCPUs (Intel Xeon).", "r²SCAN single point in our DFT code (157 atoms): 557 s on 60 vCPUs (AMD EPYC).", "r²SCAN single point in our DFT code, 2 runs (90 to 121 atoms): 220 to 352 s each on 16 vCPUs (AMD EPYC, Intel Xeon)."]}